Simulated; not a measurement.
{"formula": "ThO2", "space_group": "Pnma", "property": "orbital make-up of the electronic states", "method": {"name": "r²SCAN, with Löwdin's projections of the states", "program": "our DFT code", "known_error": "In our tests on 61 crystals, our DFT code and VASP agreed within 0.05 eV on a centre and 1 point on a share nine times in ten, but another choice of orbitals often changes a share by 10 to 60% of itself, and typically moves a centre by 0.1 eV, or by 0.3 for an early metal's d and 0.7 for a metal's p."}, "notes": ["Our DFT code projects the states on free atoms' orbitals, made orthogonal by Löwdin's method, and our own script averages over energy, so counts and shares are approximate.", "A shell's centre is the mean energy of the middle 80% of its filled states, over all its element's atoms, and its marks are the means around their 10% and 90% points. Its count includes its share of the bonds, so a formally empty shell has one too.", "What a shell has below the lowest energy that is counted, as in the 2s bands of N, O and F, is left out, so its count can be short.", "Energies are from the valence-band top, and states are counted down to −12 eV. A shell may have gaps between its marks, so its centre is a mean and needn't be a level. Weight in a distant band can pull a mark far out, and the centre too.", "The shares of the highest filled and the lowest empty state are means over any states that are degenerate with them. Those within 0.3 eV can differ, since a flatter band nearby can outweigh that state.", "In reality the 5f states of Th are much changed by spin–orbit coupling and by correlation, which are left out, so their figures are only a rough guide.", "The rest of the states lies in shells that aren't named, such as most elements' outer s, or in no orbital, as between the atoms. Most metals' empty p shells aren't projected on, so their neighbours' counts and shares take in part of that weight.", "The d shell of Th is wide enough to take in part of the neighbours' states, so its weight in the filled states can be too high.", "The f shell of Th is empty in the free atom, so its count is mixed in from other states, and its weight in the filled states depends much on the projection.", "r²SCAN puts the empty f levels of Th too low, so their share of the lowest empty states can be too high.", "These states are calculated without spin–orbit coupling, which would split Th 5f and Th 6d.", "The remaining notes are on the crystal's structure and ground state.", "A real form can lie above another if it is made at high pressure or temperature. DFT can also misrank two forms, as r²SCAN puts rutile above anatase, and hcp Co above bcc.", "The gap in r²SCAN is typically 20 to 30% too narrow, by our tests."], "structure": {"cell": {"a": 6.155, "b": 3.765, "c": 7.109}, "sites": [["Th", "4c", 0.2486, 0.25, 0.1], ["O", "4c", 0.0177, 0.25, 0.8418], ["O", "4c", 0.1381, 0.25, 0.4246]], "relaxed_in": "r²SCAN", "starting_structure": "a calculated one from the Materials Project"}, "values": {"filled_shells": {"Th 6d": {"electrons_per_atom": 1.3, "centre_eV": -2.75, "lower_mark_eV": -3.8, "upper_mark_eV": -1.3}, "Th 5f": {"electrons_per_atom": 0.6, "centre_eV": -1.65, "lower_mark_eV": -3.2, "upper_mark_eV": -0.6}, "O 2p": {"electrons_per_atom": 4.7, "centre_eV": -1.83, "lower_mark_eV": -3.5, "upper_mark_eV": -0.5}}, "shares_within_0.3_eV_of_the_valence_band_top_percent": {"O 2p": 90, "Th 5f": 4, "Th 6d": 1, "the rest": 4}, "shares_within_0.3_eV_of_the_conduction_band_bottom_percent": {"Th 5f": 51, "Th 6d": 40, "O 2p": 4, "the rest": 5}, "shares_of_the_highest_filled_state_percent": {"O 2p": 93, "Th 5f": 2, "Th 6d": 1, "the rest": 3}, "shares_of_the_lowest_empty_state_percent": {"Th 6d": 48, "Th 5f": 40, "O 2p": 6, "the rest": 6}}, "ground_state": {"method": "r²SCAN", "program": "our DFT code", "energy_above_hull_meV_per_atom": 134, "magnetic_order": "none"}, "notes_on_the_results": {"notes": ["The remaining notes are on the crystal's structure and ground state.", "The crystal lies 134 meV per atom above another structure of this formula, a measured one (COD 1541590) in space group Fm-3m."]}, "run_times": {"this_property": ["Our DFT code, r²SCAN single point with density of states (12 atoms, 112 k-points, 1,080-point k-mesh for the density of states): 17 s on 16 vCPUs (AMD EPYC)."]}}